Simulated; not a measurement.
{"formula": "Mg4CuIn", "space_group": "C2/c", "property": "plasma frequency and Fermi velocity", "method": {"name": "r²SCAN", "program": "The DFT code and BoltzTraP2 26.3.1", "known_error": "In our tests on 28 metals, its plasma frequencies missed the measured ones by 13% in the median and were mostly too high, most of all in the magnets Fe and FeSn, at 1.7 and 2.6 times the measured."}, "notes": ["BoltzTraP2 interpolated the bands from 5414 irreducible k-points. The sums over the Fermi surface are at 300 K, without spin–orbit coupling. The plasma frequency is Drude's, unscreened. All electrons are taken to have one mean free path λ, which isn't calculated. Correlations that make electrons heavier are left out."], "values": {"plasma_frequency_eV": 5.45, "rms_fermi_velocity_1e5_m_per_s": 8.44, "resistivity_times_mean_free_path_1e-16_ohm_m2": 15.2, "lowest_plasma_frequency_eV": 4.96, "highest_plasma_frequency_eV": 5.83, "resistivity_times_mean_free_path_along_best_axis_1e-16_ohm_m2": 13.7, "resistivity_times_mean_free_path_along_worst_axis_1e-16_ohm_m2": 17.6}, "structure": {"cell": {"a": 8.06, "b": 12.456, "c": 5.257, "beta": 109.62}, "sites": [["Mg", "8f", 0.1103, 0.1737, 0.0603], ["Mg", "8f", 0.2137, 0.4174, 0.3535], ["Cu", "4e", 0, 0.002, 0.25], ["In", "4e", 0, 0.6251, 0.25]], "relaxed_in": "r²SCAN", "starting_structure": "a calculated one from the Alexandria database"}, "ground_state": {"method": "r²SCAN", "program": "dft", "energy_above_hull_meV_per_atom": 26, "magnetic_order": "none"}, "notes_on_the_results": {"notes": ["The plasma frequency is 5.83 eV at 2° from the normal to the bc plane, 5.52 at 2° from c and 4.96 along b, with a root mean square of 5.45. On their own k-mesh, these sums have 0.33 states per eV and atom at the Fermi level.", "The resistivity times λ is 13.7 × 10⁻¹⁶ Ω m² at 9° from the normal to the bc plane, 14.8 at 9° from c and 17.6 along b, with a harmonic mean of 15.2."]}, "run_times": {"this_property": ["r²SCAN single point with band energies, 13 runs (12 atoms, 200 k-points): from 11 s (bands at 97 k-points) to 40 s (bands at 1,353 k-points) on 16 vCPUs (AMD EPYC), summing to 5.3 min.", "BoltzTraP2, band interpolation and Boltzmann transport, 4 runs (12 atoms, 6 bands): from 9 s (97 irreducible k-points) to 26 s (1,917 irreducible k-points) on 4 vCPUs (Intel Xeon), summing to 59 s.", "BoltzTraP2, band interpolation and Boltzmann transport (12 atoms, 6 bands, 5,414 irreducible k-points): 83 s on 32 vCPUs (AMD EPYC).", "Together these used 2.2 vCPU-hours."]}}